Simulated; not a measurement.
{"formula": "ScMoO4F", "space_group": "C2/m", "property": "Bader charges", "method": {"name": "r²SCAN, with Bader's analysis of the density", "program": "our DFT code", "known_error": "In our tests on over 100 crystals, our DFT code's and VASP's mean charges of an element differed by 0.01 e in the median, and by about 0.3 e at most, in perchlorates, where our DFT code's match a calculation with all the electrons."}, "notes": ["A Bader charge is not an oxidation state: in a salt it's usually smaller, and in an alloy it also counts how the atoms share the space.", "Our own script averages the atoms' charges, and gives any maximum of the density on a bond between two like atoms of a non-metal or metalloid to those atoms.", "The remaining notes are on the crystal's structure and ground state.", "In a wide-gap oxide of Ti, V, Nb, Ta, Mo or W, the gap in r²SCAN is typically 0 to 15% below the measured edge of absorption, by our tests."], "caution": "The crystal's structure or ground state is in some doubt; see the notes after the results.", "values": {"mean_charges_e": {"Sc": 2.22, "Mo": 2.78, "O": -1.06, "F": -0.76}, "mean_basin_volumes_Å3": {"Sc": 8.4, "Mo": 11.4, "O": 18.4, "F": 16.6}}, "structure": {"cell": {"a": 9.131, "b": 7.046, "c": 8.259, "beta": 118.76}, "sites": [["Sc", "4i", 0.178, 0, 0.1868], ["Mo", "4i", 0.3645, 0, 0.7054], ["O", "4i", 0.2321, 0, 0.464], ["O", "4i", 0.4257, 0, 0.2482], ["O", "8j", 0.1734, 0.296, 0.1975], ["F", "4i", 0.0756, 0, 0.9075]], "relaxed_in": "r²SCAN", "starting_structure": "a calculated one from the Open Quantum Materials Database"}, "ground_state": {"method": "r²SCAN", "program": "our DFT code", "energy_above_hull_meV_per_atom": 19, "magnetic_order": "none"}, "notes_on_the_results": {"notes": ["The basins leave out 6% of the cell, where the density is under 0.001 electrons per bohr³.", "The remaining notes are on the crystal's structure and ground state.", "The crystal's relaxation moved far from the starting structure."]}, "run_times": {"this_property": ["Our DFT code, r²SCAN single point with Bader charges (14 atoms, 189 k-points): 8 s on 16 vCPUs (AMD EPYC)."]}}